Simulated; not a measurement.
{"series": "One O atom in each repeat of the asymmetric 70° boundary (10 -6 -4 1)/(8 -6 -2 -9) of Ru (hcp)", "what_changes": "its site, of which the three lowest are chosen and the rest sampled", "about": "These values are gathered from the members' own records, and the series may have further members that aren't given here. A pair of members is compared in the methods that have both. The methods disagree on it if two put it in opposite orders, each by more than any stated margin, and it's otherwise too close to tell if one is within that margin. Signs are counted likewise. A percentage is null where the mean size is within the margin. Agreement between methods doesn't show that they're right.", "quantities": [{"quantity": "the added specific resistance at 300 K, in fΩ m²", "methods_and_checks": ["Plane-wave DFT, of one flat boundary in a small repeat, which r²SCAN relaxed from learned potentials' proposals. Clean, it has about 0.76 fΩ m² in r²SCAN. A resistance is from the Landauer transmission, and leaves out the perfect crystals' ballistic one. We found no usable measurement of what a known amount of an impurity adds to a boundary's resistance. On elemental metals' clean boundaries this method missed its lab check, as in earlier studies, since real polycrystals resisted up to several times as much. These energies haven't been compared with measurements."], "members": [{"member": "number 1 of a learned potential's 137 sites", "r²SCAN": 0.02, "PBEsol": 0.018, "LAK": 0.024}, {"member": "number 2 of a learned potential's 137 sites", "r²SCAN": 0.065, "PBEsol": 0.064, "LAK": 0.066}, {"member": "number 3 of a learned potential's 137 sites", "r²SCAN": 0.01, "PBEsol": 0.007, "LAK": 0.013}, {"member": "number 11 of a learned potential's 137 sites", "r²SCAN": 0.066, "PBEsol": 0.061, "LAK": 0.072}, {"member": "number 26 of a learned potential's 137 sites", "r²SCAN": 0.108, "PBEsol": 0.107, "LAK": 0.111}, {"member": "number 41 of a learned potential's 137 sites", "note": "The guest moved by 0.7 Å from the potential's site, and may now be at another of this series.", "r²SCAN": 0.003, "PBEsol": 0.0, "LAK": 0.006}, {"member": "number 56 of a learned potential's 137 sites", "r²SCAN": 0.133, "PBEsol": 0.13, "LAK": 0.137}, {"member": "number 71 of a learned potential's 137 sites", "r²SCAN": 0.131, "PBEsol": 0.129, "LAK": 0.135}, {"member": "number 85 of a learned potential's 137 sites", "r²SCAN": 0.04, "PBEsol": 0.039, "LAK": 0.043}, {"member": "number 100 of a learned potential's 137 sites", "r²SCAN": 0.067, "PBEsol": 0.067, "LAK": 0.068}, {"member": "number 115 of a learned potential's 137 sites", "r²SCAN": 0.068, "PBEsol": 0.066, "LAK": 0.071}, {"member": "number 130 of a learned potential's 137 sites", "r²SCAN": 0.019, "PBEsol": 0.018, "LAK": 0.02}], "agreement": {"margin": 0.01, "all methods": {"on_each_member's_sign": {"agree": 10, "disagree": 0, "too_close_to_tell": 2}, "on_each_pair's_order": {"agree": 55, "disagree": 0, "too_close_to_tell": 11}}, "PBEsol against r²SCAN": {"on_each_member's_sign": {"agree": 10, "disagree": 0, "too_close_to_tell": 2}, "on_each_pair's_order": {"agree": 55, "disagree": 0, "too_close_to_tell": 11}, "mean_difference": -0.002, "mean_absolute_difference_as_percent_of_the_mean_size": 3.3, "mean_absolute_difference_in_changes_between_members_as_percent_of_their_mean_size": 2.9}, "LAK against r²SCAN": {"on_each_member's_sign": {"agree": 10, "disagree": 0, "too_close_to_tell": 2}, "on_each_pair's_order": {"agree": 55, "disagree": 0, "too_close_to_tell": 11}, "mean_difference": 0.003, "mean_absolute_difference_as_percent_of_the_mean_size": 4.9, "mean_absolute_difference_in_changes_between_members_as_percent_of_their_mean_size": 3.1}}}, {"quantity": "the segregation energy from the bulk, in eV for each guest, which favours the boundary if negative", "methods_and_checks": ["Plane-wave DFT, of one flat boundary in a small repeat, which r²SCAN relaxed from learned potentials' proposals. Clean, it has about 0.76 fΩ m² in r²SCAN. A resistance is from the Landauer transmission, and leaves out the perfect crystals' ballistic one. We found no usable measurement of what a known amount of an impurity adds to a boundary's resistance. On elemental metals' clean boundaries this method missed its lab check, as in earlier studies, since real polycrystals resisted up to several times as much. These energies haven't been compared with measurements."], "members": [{"member": "number 1 of a learned potential's 137 sites", "r²SCAN": -2.6, "PBEsol": -2.66, "RPBE": -2.46}, {"member": "number 2 of a learned potential's 137 sites", "r²SCAN": -2.48, "PBEsol": -2.56, "RPBE": -2.31}, {"member": "number 3 of a learned potential's 137 sites", "r²SCAN": -2.45, "PBEsol": -2.52, "RPBE": -2.29}, {"member": "number 11 of a learned potential's 137 sites", "r²SCAN": -2.19, "PBEsol": -2.24, "RPBE": -2.05}, {"member": "number 26 of a learned potential's 137 sites", "r²SCAN": -1.96, "PBEsol": -1.93, "RPBE": -1.8}, {"member": "number 41 of a learned potential's 137 sites", "note": "The guest moved by 0.7 Å from the potential's site, and may now be at another of this series.", "r²SCAN": -1.7, "PBEsol": -1.85, "RPBE": -1.6}, {"member": "number 56 of a learned potential's 137 sites", "r²SCAN": -1.01, "PBEsol": -1.04, "RPBE": -0.92}, {"member": "number 71 of a learned potential's 137 sites", "r²SCAN": -1.1, "PBEsol": -1.07, "RPBE": -0.99}, {"member": "number 85 of a learned potential's 137 sites", "r²SCAN": -0.86, "PBEsol": -0.92, "RPBE": -0.83}, {"member": "number 100 of a learned potential's 137 sites", "r²SCAN": -0.77, "PBEsol": -0.82, "RPBE": -0.73}, {"member": "number 115 of a learned potential's 137 sites", "r²SCAN": -0.2, "PBEsol": -0.29, "RPBE": -0.23}, {"member": "number 130 of a learned potential's 137 sites", "r²SCAN": -0.12, "PBEsol": -0.19, "RPBE": -0.12}], "agreement": {"margin": 0.1, "all methods": {"on_each_member's_sign": {"agree": 12, "disagree": 0}, "on_each_pair's_order": {"agree": 59, "disagree": 0, "too_close_to_tell": 7}}, "PBEsol against r²SCAN": {"on_each_member's_sign": {"agree": 12, "disagree": 0}, "on_each_pair's_order": {"agree": 60, "disagree": 0, "too_close_to_tell": 6}, "mean_difference": -0.0542, "mean_absolute_difference_as_percent_of_the_mean_size": 4.4, "mean_absolute_difference_in_changes_between_members_as_percent_of_their_mean_size": 5.1}, "RPBE against r²SCAN": {"on_each_member's_sign": {"agree": 12, "disagree": 0}, "on_each_pair's_order": {"agree": 61, "disagree": 0, "too_close_to_tell": 5}, "mean_difference": 0.0925, "mean_absolute_difference_as_percent_of_the_mean_size": 6.7, "mean_absolute_difference_in_changes_between_members_as_percent_of_their_mean_size": 7.5}}}]}